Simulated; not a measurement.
{"formula": "MgRu2Sb2", "space_group": "I4/mmm", "property": "electric field gradients and quadrupole couplings", "method": {"name": "r²SCAN", "program": "dft", "known_error": "In our tests on 74 crystals, 83 quadrupole couplings of various elements lay typically 10% from the measured ones, and within 25% four times in five, though small ones can be far off."}, "notes": ["The gradients are for atoms at rest. Vzz is the tensor's principal value of largest size. A coupling is the size of eQVzz/h, for the isotope's tabulated quadrupole moment Q (Stone, IAEA, INDC(NDS)-0833, 2021).", "Spin–orbit coupling is left out, which can move the gradients at and beside Sb. In our tests it moved some heavy elements' by next to nothing, and Bi's in Bi₂Se₃ by over half."], "caution": "Some of these results are doubtful; see the notes after them.", "structure": {"cell": {"a": 4.422, "c": 10.698}, "sites": [["Mg", "2a", 0, 0, 0], ["Ru", "4d", 0, 0.5, 0.25], ["Sb", "4e", 0, 0, 0.3694]], "relaxed_in": "r²SCAN", "starting_structure": "a guess, made by putting other elements into a known structure and scaling its cell"}, "values": {"sites": {"Mg": {"Vzz_1e21_V_per_m2": -0.73, "asymmetry": 0.0, "isotope": "25Mg", "quadrupole_coupling_size_MHz": 3.49, "highest_NQR_line_MHz": 1.05}, "Ru": {"Vzz_1e21_V_per_m2": -0.41, "asymmetry": 0.0, "isotope": "101Ru", "quadrupole_coupling_size_MHz": 4.53, "highest_NQR_line_MHz": 1.36}, "Sb": {"Vzz_1e21_V_per_m2": 8.58, "asymmetry": 0.0, "Vzz_axis": "along c (towards a neighbouring Sb)", "isotope": "121Sb", "quadrupole_coupling_size_MHz": 113, "highest_NQR_line_MHz": 33.8}}}, "ground_state": {"method": "r²SCAN", "program": "dft", "energy_above_hull_meV_per_atom": 311, "magnetic_order": "none"}, "notes_on_the_results": {"notes": ["By Löwdin's projections, Sb's p orbital along the axis of Vzz holds 1.06 electrons, and the two across it 1.22 each on average. These counts move charge from anions to cations, so they compare only between sites with like neighbours, and to about 0.03 electron. In our tests an imbalance of under 0.2 electron followed the gradient poorly.", "At Mg and Ru, a coarser mesh of k-points may change the gradient by up to a quarter, or by 0.04 × 10²¹ V/m² where it is small."]}, "run_times": {"this_property": ["r²SCAN single point with electric field gradients, 2 runs (5 atoms): 15 s (1,728 k-points) and 26 s (4,000 k-points) on 4 vCPUs (AMD EPYC).", "r²SCAN single point (5 atoms, 864 k-points): 14 s on 4 vCPUs (AMD EPYC).", "Together these used 3.7 vCPU-minutes."]}}